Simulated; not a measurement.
{"formula": "HfPdSn", "space_group": "F-43m", "property": "the formation energy and the cohesive energy", "method": {"name": "the RPA on formation and cohesion, starting from the crystal as relaxed in r²SCAN", "program": "VASP 6.6.1", "as_run": ["VASP calculated the energy by the RPA, with exact exchange, on r²SCAN's orbitals, for the structure that r²SCAN relaxed, and moved no atom."], "by_quantity": ["formation energy: RPA; from white Sn", "cohesive energy: RPA"], "in_general": "Exact exchange plus correlation in the random-phase approximation (RPA), on r²SCAN's orbitals, for the relaxed crystal, its elements and most free atoms, without vibrations. It takes metals and magnets. In our tests it missed 41 measured formation enthalpies by 0.05 eV per atom on average, and r²SCAN by 0.07. Twelve light insulators' cohesive energies were 0.1 to 0.4 eV per atom below the measurements in Goldzak et al. (2022). VASP gives the exchange and correlation energies. In a second check, our DFT code repeats them for the crystal and most elements, but no free atom. Our own scripts combine and extrapolate runs with several cutoffs, k-meshes, boxes and frozen cores.", "caveats": ["The error is judged from the changes with the k-mesh and from tests against a second program. The cohesive energy's error also has an allowance for the free atoms, which is largest, and partly a guess, for an open d shell. Both errors leave out the RPA's own error.", "The RPA's orbitals, r²SCAN's and not PBEsol's, were chosen here partly because they matched measured energies and volumes slightly better, in tests that may have included this crystal."]}, "notes": ["VASP calculated the energy by the RPA, with exact exchange, on r²SCAN's orbitals, for the structure that r²SCAN relaxed, and moved no atom.", "The error is judged from the changes with the k-mesh and from tests against a second program. The cohesive energy's error also has an allowance for the free atoms, which is largest, and partly a guess, for an open d shell. Both errors leave out the RPA's own error. The calculations went as far as 216 k-points for HfPdSn."], "values": {"formation_energy_by_the_RPA_in_eV_per_atom": "-0.81 (from white Sn)", "cohesive_energy_by_the_RPA_in_eV_per_atom": 5.21}, "structure": {"cell": {"a": 6.323}, "sites": [["Hf", "4a", 0, 0, 0], ["Pd", "4c", 0.25, 0.25, 0.25], ["Sn", "4b", 0.5, 0.5, 0.5]], "relaxed_in": "r²SCAN", "starting_structure": "a measured one from the Crystallography Open Database"}, "notes_on_the_results": {"notes": ["Formation energy by the RPA: −0.81 ± 0.03 eV per atom, from hcp Hf (space group P6_3/mmc), fcc Pd (space group Fm-3m) and white Sn (space group I4_1/amd), whose energies were found beforehand. Solid Hf, Pd and Sn are as r²SCAN+rVV10 relaxed them.", "r²SCAN itself gives a formation energy of −0.774 eV per atom, from grey Sn (space group Fd-3m). From the RPA's forms of the elements, without the false moments that it gives metallic Pd, it would give about −0.82.", "Cohesive energy by the RPA: 5.21 ± 0.11 eV per atom, from free atoms, without zero-point motion. For comparison, it gives 6.3 ± 0.3 for hcp Hf, 3.57 for fcc Pd and 3.28 for white Sn, in eV per atom.", "r²SCAN itself gives a cohesive energy of 5.35 eV per atom. On the same structure as the RPA, exact exchange alone gives 2.3 eV per atom. All of these leave out spin–orbit coupling, which lowers a free atom of Hf or Sn, whose shell is open. That alone would make a measured cohesive energy lower."], "on_the_method": {"uncertainty_of_the_calculation": {"formation energy": "0.03 eV per atom", "cohesive energy": "0.11 eV per atom"}}}, "run_times": {"this_calculation": ["Choice of k-meshes: 1 s on 4 vCPUs (AMD EPYC).", "VASP, r²SCAN ground state (3 atoms, 18×18×18 k-mesh): 1.7 min on 16 vCPUs (AMD EPYC).", "VASP, RPA@r²SCAN total energy with its ground state (3 atoms, 3×3×3 k-mesh, 460 eV cutoff, all bands, 307 eV response cutoff): 3.9 min on 32 vCPUs (Intel Xeon).", "VASP, EXX@r²SCAN energy with its ground state, 2 runs (3 atoms, 3×3×3 k-mesh): 23 to 24 s each on 16 vCPUs (Intel Xeon).", "VASP, RPA@r²SCAN total energy at reduced cutoffs with its ground state, 2 runs (3 atoms, 380 eV cutoff, bands to 183 eV, 125 eV response cutoff): 51 s (3×3×3 k-mesh) and 3.6 min (4×4×4 k-mesh) on 16 vCPUs.", "VASP, RPA@r²SCAN total energy at reduced cutoffs with its ground state (3 atoms, 6×6×6 k-mesh, 380 eV cutoff, bands to 183 eV, 125 eV response cutoff): 7.4 min on 32 vCPUs (Intel Xeon).", "Together these used 7.9 vCPU-hours."]}}